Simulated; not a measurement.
{"formula": "PdSO3", "space_group": "P2_1/m", "property": "phonon spectrum", "method": {"name": "harmonic phonons by finite displacements in r²SCAN+rVV10", "program": "The DFT code for the forces and phonopy 4.13 for the interpolation, with our own scripts for the force constants and sums", "known_error": "In our tests of r²SCAN on insulators without moments, the highest optical frequency at Γ, without any longitudinal shift, was typically 1.3% from the measured one (91 crystals) and the entropy at 298 K 1.2% (62), with nine in ten within about 6 and 4%, but one soft polar mode was 30% too low."}, "notes": ["The force constants are from frozen waves at 8 distinct wavevectors, on a superlattice that is at least 10 Å across.", "The LO–TO splitting is from Born charges and ε∞ found by perturbation theory with r²SCAN.", "The optical frequencies at Γ are without the shift of the longitudinal modes.", "The sums over the modes are given whether or not the crystal survives to each temperature, and leave out anharmonicity and thermal expansion.", "An instability between the calculated wavevectors could be missed, as could a weak one to a uniform strain.", "The Debye temperature is that of a Debye spectrum with the same mean frequency, and can lie far from the usual one, which rests on the sound waves.", "A negative frequency is an imaginary one.", "Wavevectors q are in the reciprocal axes of the conventional cell."], "caution": "Some of these results are doubtful; see the notes after them.", "structure": {"cell": {"a": 5, "b": 6.343, "c": 5.042, "beta": 119.34}, "sites": [["Pd", "2e", 0.157, 0.25, 0.3517], ["S", "2e", 1.0114, 0.25, 0.6906], ["O", "2e", 0.2816, 0.25, 1.001], ["O", "4f", 0.1983, 0.5679, 0.3555]], "relaxed_in": "r²SCAN+rVV10", "starting_structure": "a calculated one from the Alexandria database"}, "values": {"has_imaginary_modes": false, "highest_frequency_cm-1": 1157, "optical_frequencies_at_gamma_cm-1": [102, 116, 143, 149, 149, 173, 188, 269, 279, 286, 293, 364, 369, 420, 422, 478, 480, 532, 539, 623, 662, 967, 979, 984, 1013, 1078, 1098], "highest_longitudinal_frequency_at_gamma_cm-1": 1157, "frequencies_at_zone_boundary_cm-1": {"q = (1/2, 0, 0)": [22, 26, 73, 77, 119, 139, 145, 153, 170, 204, 268, 274, 289, 294, 366, 367, 421, 424, 473, 485, 533, 535, 629, 672, 976, 982, 990, 995, 1081, 1127], "q = (0, 0, 1/2)": [35, 55, 102, 103, 113, 131, 154, 166, 171, 213, 220, 277, 292, 307, 389, 394, 414, 422, 488, 502, 538, 541, 642, 687, 974, 992, 1003, 1019, 1084, 1139], "q = (1/2, 0, 1/2)": [42, 77, 90, 115, 120, 131, 143, 150, 176, 214, 221, 274, 292, 306, 390, 390, 413, 425, 482, 507, 532, 535, 649, 702, 986, 988, 988, 1027, 1074, 1105], "q = (0, 1/2, 0)": [58, 58, 83, 83, 142, 142, 167, 167, 191, 191, 272, 272, 316, 316, 364, 364, 369, 369, 486, 486, 536, 536, 652, 652, 975, 975, 1057, 1057, 1099, 1099], "q = (1/2, 1/2, 0)": [78, 78, 93, 93, 128, 128, 176, 176, 188, 188, 267, 267, 318, 318, 364, 364, 369, 369, 485, 485, 534, 534, 658, 658, 972, 972, 1045, 1045, 1096, 1096], "q = (1/2, 1/2, 1/2)": [84, 84, 111, 111, 125, 125, 179, 179, 193, 193, 267, 267, 305, 305, 364, 364, 392, 392, 499, 499, 536, 536, 679, 679, 981, 981, 1043, 1043, 1081, 1081], "q = (0, 1/2, 1/2)": [95, 95, 98, 98, 130, 130, 182, 182, 192, 192, 266, 266, 306, 306, 365, 365, 393, 393, 500, 500, 540, 540, 670, 670, 986, 986, 1031, 1031, 1106, 1106]}, "dispersion_cm-1": {"(ζ, 0, 0)": {"ζ = 0": [0, 0, 0, 102, 116, 143, 149, 149, 173, 195, 269, 279, 286, 294, 366, 369, 420, 422, 478, 480, 534, 539, 623, 671, 967, 979, 985, 1013, 1078, 1129], "ζ = 1/4*": [7, 18, 52, 89, 118, 140, 148, 151, 172, 199, 269, 276, 287, 294, 365, 369, 421, 423, 476, 482, 533, 538, 626, 672, 972, 977, 987, 1006, 1079, 1129], "ζ = 1/2": [22, 26, 73, 77, 119, 139, 145, 153, 170, 204, 268, 274, 289, 294, 366, 367, 421, 424, 473, 485, 533, 535, 629, 672, 976, 982, 990, 995, 1081, 1127]}, "(0, ζ, 0)": {"ζ = 0": [0, 0, 0, 102, 116, 143, 149, 152, 173, 188, 269, 279, 286, 293, 364, 369, 422, 435, 479, 480, 532, 539, 623, 662, 979, 984, 1013, 1078, 1095, 1098], "ζ = 1/4*": [21, 34, 94, 106, 121, 132, 156, 172, 172, 182, 270, 273, 295, 305, 364, 368, 399, 409, 480, 483, 534, 539, 635, 662, 977, 977, 1032, 1073, 1097, 1098], "ζ = 1/2": [58, 58, 83, 83, 142, 142, 167, 167, 191, 191, 272, 272, 316, 316, 364, 364, 369, 369, 486, 486, 536, 536, 652, 652, 975, 975, 1057, 1057, 1099, 1099]}, "(0, 0, ζ)": {"ζ = 0": [0, 0, 0, 102, 116, 143, 149, 149, 173, 189, 269, 279, 286, 299, 369, 392, 420, 422, 478, 480, 539, 548, 623, 675, 967, 979, 1013, 1016, 1078, 1147], "ζ = 1/4*": [-16, 28, 89, 90, 126, 134, 154, 159, 179, 186, 241, 280, 293, 303, 370, 402, 416, 423, 481, 494, 539, 545, 633, 680, 970, 988, 1008, 1016, 1080, 1142], "ζ = 1/2": [35, 55, 102, 103, 113, 131, 154, 166, 171, 213, 220, 277, 292, 307, 389, 394, 414, 422, 488, 502, 538, 541, 642, 687, 974, 992, 1003, 1019, 1084, 1139]}}, "density_of_states": {"bin_width_cm-1": 100, "percent_of_modes": [10, 23, 10, 14, 10, 7, 7, 0, 0, 8, 10, 3]}, "mean_frequency_cm-1": 451, "mean_frequency_by_element_cm-1": {"Pd": 182, "S": 591, "O": 495}, "debye_temperature_of_the_mean_frequency_K": 866, "widest_gap_cm-1": 265, "branch_groups": [{"branches": 12, "range_cm-1": [0, 280], "kinetic_energy_percent": {"O": 46, "Pd": 41, "S": 12}}, {"branches": 2, "range_cm-1": [286, 319], "kinetic_energy_percent": {"O": 72, "Pd": 16, "S": 12}}, {"branches": 4, "range_cm-1": [364, 435], "kinetic_energy_percent": {"O": 73, "Pd": 14, "S": 13}}, {"branches": 2, "range_cm-1": [473, 507], "kinetic_energy_percent": {"O": 72, "S": 25}}, {"branches": 2, "range_cm-1": [529, 548], "kinetic_energy_percent": {"O": 74, "S": 24}}, {"branches": 2, "range_cm-1": [623, 702], "kinetic_energy_percent": {"O": 52, "S": 45}}, {"branches": 6, "range_cm-1": [967, 1157], "kinetic_energy_percent": {"O": 69, "S": 31}}], "zero_point_energy_meV_per_atom": 84.0, "vibrational_free_energy_meV_per_atom": {"50 K": 84, "100 K": 82, "200 K": 72, "298 K": 56, "600 K": -27, "1000 K": -190}, "vibrational_entropy_J_per_K_mol_atoms": {"50 K": 1.9, "100 K": 5.7, "200 K": 13.0, "298 K": 19.1, "600 K": 32.9, "1000 K": 44.6}, "isochoric_heat_capacity_J_per_K_mol_atoms": {"50 K": 3.4, "100 K": 7.7, "200 K": 13.6, "298 K": 17.0, "600 K": 21.9, "1000 K": 23.7}, "isochoric_specific_heat_at_298_K_J_per_g_K": 0.457, "mean_on_site_force_constant_N_per_m": {"Pd": 299, "S": 891, "O": 333}, "rms_displacement_along_one_axis_at_298_K_Å": null, "rms_displacement_along_one_axis_at_0_K_Å": null, "rms_displacement_by_axis_at_298_K_Å": null}, "ground_state": {"method": "r²SCAN+rVV10", "program": "dft", "energy_above_hull_meV_per_atom": 53, "magnetic_order": "none"}, "notes_on_the_results": {"notes": ["No mode is imaginary at the wavevectors that were calculated. Between them the interpolation dips to 30i cm⁻¹ in a few modes, which is probably its own error. Calculated directly at q = (0, 0, 1/5), where it gave 25i, the lowest mode is 26 cm⁻¹.", "The zone's boundary is listed only where a wave doubles the cell. The softest mode there has 58% of its kinetic energy on Pd, 25% on O and 17% on S, and moves the atoms mostly along c.", "The displacements are unsettled and may be far off, and the sums at 50 to 200 K are less sure than the rest, since they rest on the longest waves, which the interpolation makes too soft.", "The dispersion's lines are in the reciprocal axes of the conventional cell, and run from Γ up to the wave that doubles the primitive cell. A point with * is interpolated, which is least sure for the lowest branches, and can make a real mode imaginary. At ζ = 0 the longitudinal modes have their shift for that direction. Here the interpolation may well make the lowest modes too soft.", "The remaining notes are on the crystal's structure and ground state.", "Learned potentials relaxed some other structures of this formula and put them higher, and DFT didn't calculate them, so one may still be lower.", "In our tests on compounds of Rh, Ir, Pd, Pt or Au with oxygen or a halogen, so narrow a gap in r²SCAN+rVV10 was typically 45 to 65% narrower than HSE06's, which may itself be too wide."]}, "run_times": {"this_property": ["r²SCAN+rVV10 single point, 2 runs (10 atoms): 9 s (180 k-points) and 10 s (192 k-points) on 4 vCPUs (AMD EPYC).", "r²SCAN+rVV10 single point, 86 runs: from 5 s (10 atoms, 192 k-points) to 39 s (50 atoms, 36 k-points) on 16 vCPUs, summing to 20 min.", "r²SCAN DFPT permittivity and Born charges with their ground state (10 atoms, 160 k-points, 648-point k-mesh for the density and further k-points of its own for the field's response): 4.9 min on 4 vCPUs (AMD EPYC 9R45).", "phonopy, phonon spectrum and thermal properties from given force constants (10 atoms): 3 s on 4 vCPUs (Intel Xeon).", "phonopy, phonon density of states from given force constants (10 atoms): 2 s on 4 vCPUs (Intel Xeon).", "phonopy, phonon dispersion from given force constants (10 atoms): 1 s on 4 vCPUs (Intel Xeon).", "Together these used 5.8 vCPU-hours."]}}